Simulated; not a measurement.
{"formula": "CsYbGeTe3", "space_group": "Cmcm", "property": "plasma frequency and Fermi velocity", "method": {"name": "r²SCAN+rVV10", "program": "The DFT code and BoltzTraP2 26.3.1", "known_error": "In our tests on 28 metals, its plasma frequencies missed the measured ones by 13% in the median and were mostly too high, most of all in the magnets Fe and FeSn, at 1.7 and 2.6 times the measured."}, "notes": ["BoltzTraP2 interpolated the bands from 551 irreducible k-points. The sums over the Fermi surface are at 300 K, without spin–orbit coupling. The plasma frequency is Drude's, unscreened. All electrons are taken to have one mean free path λ, which isn't calculated. Correlations that make electrons heavier are left out.", "These are the figures of the magnetic order that is given, and can change much with that order.", "The remaining notes are on the crystal's structure and ground state.", "r²SCAN binds trivalent Yb too weakly, by about 0.6 eV for each Yb atom beyond its usual error, and divalent YbCl₂ by 0.4, in our tests against measurement. It also puts Yb's filled 4f levels too high, which narrows the gap of a compound of divalent Yb or closes it.", "r²SCAN+rVV10 can give a metal moments that are too large, or that the real one lacks, and can choose the wrong order."], "caution": "Some of these results are doubtful; see the notes after them.", "structure": {"cell": {"a": 4.949, "b": 15.72, "c": 11.616}, "sites": [["Cs", "4c", 0, 0.2526, 0.25], ["Yb", "4a", 0, 0, 0], ["Ge", "4c", 0, 0.5203, 0.25], ["Te", "4c", 0, 0.9398, 0.25], ["Te", "8f", 0, 0.378, 0.5645]], "relaxed_in": "r²SCAN+rVV10", "starting_structure": "a calculated one from the Open Quantum Materials Database"}, "values": {"plasma_frequency_eV": 1.69, "rms_fermi_velocity_1e5_m_per_s": 2.02, "resistivity_times_mean_free_path_1e-16_ohm_m2": 72.7, "lowest_plasma_frequency_eV": 0.2, "highest_plasma_frequency_eV": 2.89, "resistivity_times_mean_free_path_along_best_axis_1e-16_ohm_m2": 28.4, "resistivity_times_mean_free_path_along_worst_axis_1e-16_ohm_m2": null, "spin_polarisation_of_current_percent": 37}, "ground_state": {"method": "r²SCAN+rVV10", "program": "dft", "energy_above_hull_meV_per_atom": 42, "magnetic_order": "ferromagnetic", "kind_of_order_is_decided_in_this_method": false}, "notes_on_the_results": {"notes": ["The plasma frequency is 2.89 eV along a, 0.41 along c and 0.20 along b, with a root mean square of 1.69.", "The resistivity times λ is 28.4 × 10⁻¹⁶ Ω m² along a, 181 along c and 2000 along b, with a harmonic mean of 72.7. A product of over 999 isn't given as a value, since it is only rough, and the k-mesh's noise can make it far too low.", "The mean plasma frequency is 1.40 eV for the majority spin and 0.95 eV for the minority spin, which add in squares. In these sums the two spins have 0.07 and 0.94 states per eV and atom, with root-mean-square velocities of 6.37 and 1.18 × 10⁵ m/s. With one relaxation time, the current's spin polarisation is 37%, in favour of the majority spin.", "Its free electrons move almost only along one direction. Such a metal often opens a gap by a Peierls distortion, which needs a larger cell or less symmetry than the relaxation allows.", "The remaining notes are on the crystal's structure and ground state.", "The magnetic order is undecided, since the lowest states are too close to rank with confidence.", "Spin–orbit coupling takes the ground state's density of states at the Fermi level from 0.79 to 1.02 per eV per atom. So large a change may come from a sharp peak, and is then unreliable."]}, "run_times": {"this_property": ["r²SCAN+rVV10 single point with band energies, 7 runs (12 atoms, 320 k-points, spin-polarised): from 52 s (bands at 42 k-points) to 2.6 min (bands at 320 k-points) on 16 vCPUs (Intel Xeon), summing to 13 min.", "BoltzTraP2, band interpolation and Boltzmann transport, 4 runs (12 atoms, 12 bands): from 5 s (238 irreducible k-points) to 7 s (88 irreducible k-points) on 4 vCPUs (Intel Xeon), summing to 24 s.", "Together these used 3.6 vCPU-hours."]}}